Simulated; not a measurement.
{"material": "amorphous SiO₂/largely crystalline HfO₂ with an oxide layer of 50% Ce and 50% Ge", "family": "dipole layers between amorphous silica and largely crystalline hafnia", "design": {"dopant": "Ge", "codopant": "Ce", "share": 50}, "added_cations_1e14_per_cm2": {"Ce": 3.63, "Ge": 3.63}, "method": "Learned potentials made this structure. NEP89 quenched the two films, and PET-MAD relaxed them, and then, with every mass set to 25 u, melted the middle of the stack at 5000 K, held it at 3200 K for 4.5 ps, cooled it to 1400 K in 9 ps and then to 100 K, and relaxed it. r²SCAN at 500 eV (PAW, Γ point, dipole correction) then relaxed it for up to 12 steps, towards 0.12 eV/Å. Atoms tagged 0 stayed where the potentials put them, and those tagged 2 moved as one body. The undoped stacks' and crystalline oxides' values were calculated beforehand in the DFT code, with the same PAW files. A threshold shift is the vacuum step of a blank, which is the same stack with a layer of HfO₂, less this stack's.", "check_against_measurements": "This method missed its check: for six elements, differences between mean shifts were 0.32 V off, where 0.25 was allowed and predicting no change gives 0.44. That supports a large change's direction, and not its size. The other quantities are unchecked. No measured shift was compared for Ce. No measured shift was compared for Ge.", "limits": "There is no silicon channel, gate metal or fixed charge, and the layer was put at the interface by hand. The potentials have no explicit long-range electrostatics. PET-MAD's energies favour large dipoles more than r²SCAN's do, so it probably exaggerates differences between layers. The slab's free faces can set its gap. The melt's height is fixed by an assumed volume for each oxide, which the added thickness mostly repeats.", "note": "This is one small glass. Its step scatters from glass to glass by 0.6 to 1.2 V, depending on the layer, so only the mean of many is a prediction. A state's shares are as the DFT code divides it among the atoms, and another division would give other shares.", "zero_of_the_shifts": "The blank only adds HfO₂ to HfO₂, which should shift nothing, yet its vacuum step lies 0.26 ± 0.05 V from that of the stack with no layer, for an unknown cause. So the zero of these shifts is unsure by about that much, and those from the blank were mostly more negative than the measured ones.", "threshold_shift_of_all_cells_V": {"mean": -0.392, "standard_error": 0.061, "cells": 122, "mean_from_the_stack_with_no_layer": -0.126}, "r2SCAN": {"vacuum_step_hafnia_less_silica_eV": -0.95, "slab_gap_eV": 1.651, "highest_filled_state_shares": {"O": 0.92, "Si": 0.0, "Hf": 0.04, "Ce": 0.04, "Ge": 0.0}, "lowest_empty_state_shares": {"O": 0.03, "Si": 0.0, "Hf": 0.0, "Ce": 0.96, "Ge": 0.0}, "threshold_shift_V": -0.599, "largest_force_left_eV_per_angstrom": 0.117, "dopants": {"Ce": {"effective_coordination_number": 5.06, "oxygen_bond_angstrom": 2.219, "share_of_its_oxygens_on_Si": 0.32, "share_of_its_oxygens_on_Hf": 0.77}, "Ge": {"effective_coordination_number": 3.97, "oxygen_bond_angstrom": 1.751, "share_of_its_oxygens_on_Si": 0.46, "share_of_its_oxygens_on_Hf": 0.38}}, "Si_O_Si_bridges": 41, "oxygens_on_one_Si": 14, "O_O_bonds": 0}, "structure_from_the_learned_potentials": {"cell_angstrom": [10.5, 10.5, 29.0], "elements": "O O Si O O O O O O O Si O O O Si Si O O Si Si O O Si Si O O Si O Si Si O Si Si Si Si Si O Si Si O Si O Si O O O O O Si O O O O O O Si O O O O O O O Si O O Si O O O O O Hf O O Hf O O O O O Hf Hf Hf O Hf O O O O Hf O O O Hf O O Hf Hf O O O O O O O Hf O O O Hf Hf Hf O O O O O O O O Hf O O O Hf Hf Hf O Hf O Hf O O Hf O O O O Hf Hf Hf O O Ce O O O Ce O O O O O O Ge O O O Ce Ge O O Ge Ge Ce O O", "tags": "010111010010110100001001011111000111000000000101000011110111110111111000211212212211112222212211112211211212211121122121221121121222211211221221111111111111111111111111", "positions_angstrom": [[8.918, 8.432, 8.213], [3.283, 10.247, 12.044], [9.775, 1.052, 6.979], [7.758, 10.08, 9.927], [9.61, 8.586, 10.902], [5.574, 0.753, 10.891], [4.837, 8.443, 7.811], [4.982, 2.856, 19.649], [6.283, 1.078, 8.427], [0.777, 1.049, 6.392], [5.945, 7.402, 11.019], [5.702, 6.305, 5.383], [1.036, 10.394, 10.426], [4.935, 6.851, 9.846], [7.134, 6.383, 6.255], [2.272, 9.544, 10.982], [3.78, 4.45, 5.128], [2.109, 9.531, 5.267], [1.842, 8.138, 6.109], [5.511, 2.351, 7.781], [7.184, 7.407, 17.462], [2.535, 3.349, 7.082], [4.111, 5.93, 5.778], [7.956, 3.756, 10.259], [6.579, 3.515, 7.558], [1.497, 8.371, 11.823], [0.605, 1.243, 9.677], [1.218, 4.41, 12.204], [10.43, 8.607, 12.291], [8.457, 8.644, 9.771], [4.159, 5.885, 7.402], [8.142, 3.76, 7.281], [2.794, 3.078, 8.651], [2.688, 9.2, 16.29], [2.661, 3.818, 11.576], [9.139, 6.813, 14.632], [8.94, 2.442, 6.68], [2.239, 0.499, 5.965], [9.228, 8.556, 6.622], [8.087, 7.658, 5.853], [5.133, 6.892, 8.246], [8.111, 5.044, 6.256], [3.501, 2.99, 5.817], [4.367, 2.756, 8.85], [4.866, 2.257, 6.307], [1.354, 8.21, 16.101], [2.849, 6.98, 5.46], [6.475, 4.34, 10.611], [3.508, 9.333, 8.14], [3.264, 0.193, 7.246], [6.653, 6.576, 7.797], [2.259, 8.384, 7.678], [7.369, 7.558, 10.27], [4.036, 4.637, 11.847], [6.281, 9.37, 15.38], [4.918, 10.275, 11.979], [0.204, 7.961, 6.165], [2.428, 4.006, 9.932], [7.771, 2.144, 10.351], [5.976, 6.314, 12.193], [5.484, 8.79, 11.726], [3.476, 8.445, 17.523], [8.663, 4.085, 8.792], [6.864, 0.89, 9.926], [3.325, 9.379, 9.744], [8.945, 4.302, 11.442], [5.653, 4.729, 11.995], [1.91, 1.756, 8.927], [0.066, 2.242, 10.778], [9.102, 10.183, 6.37], [2.8, 1.732, 5.034], [9.939, 0.973, 8.599], [10.413, 8.074, 23.539], [5.258, 5.243, 20.305], [8.654, 0.016, 20.356], [6.912, 2.827, 23.541], [0.24, 2.742, 17.891], [1.665, 4.12, 23.913], [3.412, 1.351, 22.152], [7.654, 6.193, 14.703], [10.411, 9.326, 21.955], [3.412, 2.825, 23.539], [8.705, 1.803, 17.679], [10.355, 9.292, 19.864], [1.548, 5.283, 20.266], [8.646, 6.47, 18.757], [8.663, 1.681, 23.966], [3.412, 6.602, 22.154], [6.914, 6.601, 22.153], [8.661, 9.37, 23.913], [8.663, 5.489, 22.441], [5.308, 8.162, 19.469], [10.413, 6.604, 22.15], [1.661, 1.679, 23.964], [3.585, 9.41, 19.632], [1.731, 8.217, 19.616], [5.155, 0.491, 13.43], [10.459, 3.931, 19.811], [3.413, 8.075, 23.54], [5.162, 1.679, 23.965], [5.286, 10.476, 20.369], [10.295, 0.239, 18.329], [10.412, 1.353, 22.153], [1.748, 0.029, 16.752], [5.375, 4.145, 16.701], [5.163, 6.929, 23.965], [6.845, 3.651, 19.839], [6.912, 9.325, 21.957], [10.412, 4.076, 21.959], [6.755, 1.744, 15.657], [6.98, 9.449, 19.868], [1.752, 1.397, 18.569], [6.914, 8.074, 23.54], [1.611, 2.725, 20.134], [4.115, 1.718, 15.735], [5.158, 4.12, 23.914], [8.659, 4.121, 23.915], [10.101, 5.664, 15.191], [6.913, 1.352, 22.154], [7.772, 10.025, 17.747], [8.665, 6.929, 23.966], [5.162, 0.239, 22.44], [8.473, 7.997, 20.04], [8.768, 2.759, 19.555], [3.412, 4.075, 21.955], [4.845, 2.296, 17.508], [10.418, 9.529, 16.651], [1.661, 0.24, 22.438], [1.833, 5.248, 16.622], [5.162, 5.49, 22.441], [5.162, 9.369, 23.914], [8.661, 0.24, 22.44], [6.912, 4.074, 21.957], [3.003, 2.978, 18.046], [3.292, 4.009, 19.855], [1.66, 9.37, 23.911], [1.636, 0.074, 20.224], [8.774, 5.246, 20.373], [3.412, 9.324, 21.956], [10.412, 2.825, 23.541], [0.359, 4.018, 16.168], [1.662, 5.49, 22.441], [1.661, 6.929, 23.965], [10.195, 5.3, 18.206], [5.279, 6.327, 18.258], [10.054, 8.084, 18.113], [7.148, 5.091, 18.445], [7.812, 0.282, 13.421], [6.967, 4.128, 15.263], [1.368, 2.672, 15.137], [9.786, 7.494, 13.286], [6.814, 2.168, 18.243], [10.485, 10.064, 13.134], [9.537, 0.59, 15.637], [6.17, 3.904, 13.29], [6.472, 0.445, 14.568], [3.642, 0.521, 18.459], [3.427, 5.596, 18.57], [3.309, 9.64, 14.913], [2.794, 1.301, 14.29], [10.31, 3.391, 12.031], [8.978, 8.282, 15.604], [2.804, 2.39, 12.319], [7.464, 8.81, 16.494], [9.42, 0.775, 13.865], [1.578, 6.684, 18.019], [8.799, 3.348, 16.366], [9.714, 2.453, 13.424]]}, "structure_after_r2SCAN": {"cell_angstrom": [10.5, 10.5, 29.0], "elements": "O O Si O O O O O O O Si O O O Si Si O O Si Si O O Si Si O O Si O Si Si O Si Si Si Si Si O Si Si O Si O Si O O O O O Si O O O O O O Si O O O O O O O Si O O Si O O O O O Hf O O Hf O O O O O Hf Hf Hf O Hf O O O O Hf O O O Hf O O Hf Hf O O O O O O O Hf O O O Hf Hf Hf O O O O O O O O Hf O O O Hf Hf Hf O Hf O Hf O O Hf O O O O Hf Hf Hf O O Ce O O O Ce O O O O O O Ge O O O Ce Ge O O Ge Ge Ce O O", "tags": "010111010010110100001001011111000111000000000101000011110111110111111000211212212211112222212211112211211212211121122121221121121222211211221221111111111111111111111111", "positions_angstrom": [[8.918, 8.432, 8.213], [3.368, 10.278, 12.028], [9.775, 1.052, 6.979], [7.784, 10.096, 9.928], [9.701, 8.642, 10.8], [5.552, 0.738, 10.778], [4.837, 8.443, 7.811], [5.529, 2.948, 19.343], [6.283, 1.078, 8.427], [0.777, 1.049, 6.392], [5.991, 7.402, 11.008], [5.702, 6.305, 5.383], [1.1, 10.457, 10.453], [4.963, 6.856, 9.85], [7.134, 6.383, 6.255], [2.354, 9.603, 10.957], [3.78, 4.45, 5.128], [2.109, 9.531, 5.267], [1.842, 8.138, 6.109], [5.511, 2.351, 7.781], [7.717, 7.483, 17.228], [2.535, 3.349, 7.082], [4.111, 5.93, 5.778], [7.976, 3.774, 10.259], [6.579, 3.515, 7.558], [1.622, 8.352, 11.691], [0.61, 1.263, 9.669], [1.297, 4.457, 12.159], [10.57, 8.612, 12.148], [8.481, 8.663, 9.759], [4.159, 5.885, 7.402], [8.142, 3.76, 7.281], [2.794, 3.078, 8.651], [3.187, 9.19, 15.969], [2.722, 3.857, 11.502], [9.356, 6.837, 14.437], [8.94, 2.442, 6.68], [2.239, 0.499, 5.965], [9.228, 8.556, 6.622], [8.087, 7.658, 5.853], [5.133, 6.892, 8.246], [8.111, 5.044, 6.256], [3.501, 2.99, 5.817], [4.367, 2.756, 8.85], [4.866, 2.257, 6.307], [1.842, 8.218, 15.775], [2.849, 6.98, 5.46], [6.505, 4.389, 10.568], [3.508, 9.333, 8.14], [3.264, 0.193, 7.246], [6.653, 6.576, 7.797], [2.259, 8.384, 7.678], [7.424, 7.562, 10.281], [4.097, 4.645, 11.843], [6.586, 9.431, 15.267], [4.996, 10.277, 11.919], [0.204, 7.961, 6.165], [2.45, 4.08, 9.874], [7.767, 2.165, 10.369], [6.013, 6.331, 12.193], [5.547, 8.794, 11.708], [3.97, 8.457, 17.216], [8.663, 4.085, 8.792], [6.889, 0.904, 9.906], [3.383, 9.422, 9.729], [8.977, 4.337, 11.431], [5.714, 4.748, 11.976], [1.909, 1.773, 8.917], [0.043, 2.284, 10.733], [9.102, 10.183, 6.37], [2.8, 1.732, 5.034], [9.939, 0.973, 8.599], [10.998, 8.17, 23.203], [5.843, 5.358, 19.947], [9.219, 0.099, 20.009], [7.498, 2.922, 23.206], [0.761, 2.761, 17.636], [2.251, 4.215, 23.578], [3.998, 1.446, 21.816], [7.841, 6.307, 14.516], [10.997, 9.421, 21.62], [3.998, 2.92, 23.204], [9.255, 1.776, 17.528], [10.923, 9.321, 19.552], [2.112, 5.357, 19.912], [9.204, 6.522, 18.449], [9.248, 1.776, 23.63], [3.998, 6.697, 21.818], [7.499, 6.696, 21.818], [9.247, 9.465, 23.578], [9.249, 5.584, 22.105], [5.862, 8.226, 19.123], [10.999, 6.699, 21.814], [2.247, 1.774, 23.628], [4.152, 9.455, 19.32], [2.278, 8.276, 19.304], [5.387, 0.607, 13.263], [11.022, 3.98, 19.512], [3.998, 8.171, 23.205], [5.748, 1.774, 23.629], [5.852, 10.543, 20.032], [10.862, 0.235, 18.021], [10.998, 1.448, 21.817], [2.248, 0.043, 16.409], [5.896, 4.171, 16.485], [5.749, 7.024, 23.63], [7.41, 3.723, 19.52], [7.497, 9.42, 21.621], [10.997, 4.172, 21.623], [7.007, 1.788, 15.519], [7.54, 9.503, 19.561], [2.31, 1.437, 18.247], [7.5, 8.169, 23.205], [2.176, 2.78, 19.827], [4.462, 1.746, 15.531], [5.744, 4.215, 23.578], [9.245, 4.216, 23.58], [10.245, 5.63, 14.998], [7.498, 1.447, 21.818], [8.284, 10.087, 17.501], [9.251, 7.024, 23.63], [5.748, 0.334, 22.105], [9.055, 8.061, 19.732], [9.323, 2.828, 19.332], [3.998, 4.171, 21.62], [5.399, 2.273, 17.234], [10.909, 9.522, 16.353], [2.247, 0.335, 22.102], [2.254, 5.307, 16.214], [5.748, 5.585, 22.105], [5.748, 9.465, 23.578], [9.247, 0.336, 22.105], [7.498, 4.17, 21.622], [3.54, 3.01, 17.741], [3.83, 4.055, 19.512], [2.246, 9.465, 23.576], [2.215, 0.146, 19.895], [9.339, 5.325, 20.049], [3.998, 9.419, 21.62], [10.998, 2.92, 23.206], [0.738, 4.079, 15.948], [2.247, 5.585, 22.105], [2.247, 7.024, 23.63], [10.731, 5.32, 17.888], [5.836, 6.352, 17.925], [10.604, 8.097, 17.798], [7.727, 5.134, 18.089], [8.023, 0.325, 13.313], [7.457, 4.139, 15.059], [1.631, 2.688, 14.89], [9.984, 7.423, 13.064], [7.366, 2.17, 18.037], [10.655, 10.038, 13.039], [9.892, 0.598, 15.479], [6.32, 3.921, 13.225], [6.659, 0.502, 14.429], [4.205, 0.551, 18.118], [3.979, 5.601, 18.178], [3.815, 9.62, 14.608], [3.084, 1.341, 14.124], [10.385, 3.459, 11.97], [9.36, 8.34, 15.34], [2.849, 2.378, 12.104], [7.892, 8.904, 16.257], [9.633, 0.805, 13.742], [2.135, 6.712, 17.69], [9.22, 3.286, 16.192], [9.814, 2.519, 13.368]]}, "run_times": ["melt and quench of 2 cells with the learned potential PET-MAD, 64 runs (168 atoms): 2,917 to 5,629 s each on 4 vCPUs (AMD EPYC, Intel Xeon).", "r²SCAN relaxation, 128 runs (168 atoms): 474 to 12,619 s each on 16 vCPUs (AMD EPYC, Intel Xeon).", "HSE06 single point, 4 runs (168 atoms): 518 to 1,249 s each on 16 vCPUs (AMD EPYC, Intel Xeon)."]}